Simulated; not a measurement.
{"formula": "Ag3CuF6", "space_group": "R-3", "property": "band gap and magnetic moments under pressure", "method": {"name": "r²SCAN, from cells of slightly less and more volume with the shape and atoms relaxed, at 0 K", "program": "dft", "known_error": "In our tests of r²SCAN on nine mostly stiff crystals without moments, the gap's dE/d ln V was on average 1.0 eV from the measured one and its dE/dP 7 meV per GPa, though a soft crystal's error per GPa can be many times that, and those tests say nothing of a magnet's slopes."}, "notes": ["The remaining notes are on the crystal's structure and ground state.", "r²SCAN can choose the wrong magnetic order, or give one to a crystal that really has none."], "caution": "Some of these results are doubtful; see the notes after them.", "structure": {"cell": {"a": 9.655, "c": 10.754}, "sites": [["Ag", "18f", 0.0393, 0.2802, 0.2024], ["Cu", "3a", 0, 0, 0], ["Cu", "3b", 0, 0, 0.5], ["F", "18f", 0.0162, 0.1736, 0.4007], ["F", "18f", 0.0226, 0.1729, 0.8962]], "relaxed_in": "r²SCAN", "starting_structure": "a calculated one from the Alexandria database"}, "values": {"gap_slope_with_pressure_meV_per_GPa": null, "gap_slope_with_log_volume_eV": null, "least_direct_gap_slope_with_log_volume_eV": null, "log_moment_slope_with_log_volume": 0.32, "hydrostatic_bulk_modulus_GPa": 50.4}, "ground_state": {"method": "r²SCAN", "program": "dft", "energy_above_hull_meV_per_atom": 25, "band_gap_eV": 0.67, "magnetic_order": "antiferromagnetic"}, "notes_on_the_results": {"notes": ["With 2% less and more volume (steps of 0.02 in ln V), and the shape and atoms relaxed, in the same magnetic order, the pressure changes by +0.94 and −1.07 GPa, which is a bulk modulus of 50.4 GPa. Each 1% of volume changes a by −0.17% and c by 1.33%.", "The r²SCAN gap changes by −2 meV when squeezed and by +25 meV when stretched. Those make no single slope. The squeezed side alone gives a dE/d ln V of 0.08 eV and the stretched side 1.24, and neither counts as a result.", "The least direct gap changes by −8 meV when squeezed and by +21 meV when stretched. Those make no single slope. The squeezed side alone gives a dE/d ln V of 0.41 eV and the stretched side 1.05, and neither counts as a result.", "The integral of the spin density's size, which is 0.19 μB per atom, changes by −0.47% when squeezed and by +0.80% when stretched, so d ln m/d ln V is 0.32.", "In this method a strain lowers the structure's energy, so it is mechanically unstable, and these results are for it with its symmetry kept.", "The remaining notes are on the crystal's structure and ground state.", "The crystal lies 25 meV per atom above another structure of this formula, one from OQMD in space group P2_1/c.", "Without a U, the gap in r²SCAN of a compound with moments on an open d shell can be several times too narrow."]}, "run_times": {"this_property": ["r²SCAN relaxation in a fixed cell, 7 runs (40 atoms, 4×4×4 k-mesh, spin-polarised): from 97 s (3 steps) to 3.1 min (4 steps) on 16 vCPUs (AMD EPYC), summing to 17 min.", "r²SCAN single point with band energies, 3 runs (40 atoms, 4×4×4 k-mesh, spin-polarised): from 65 s to 73 s (both of those: bands at 32 k-points) on 16 vCPUs (AMD EPYC), summing to 3.4 min.", "Together these used 5.4 vCPU-hours."]}}